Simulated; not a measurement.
{"formula": "Ti4Bi3", "space_group": "I-43d", "property": "electric field gradients and quadrupole couplings", "method": {"name": "r²SCAN", "program": "dft", "known_error": "In our tests on 74 crystals, none a known magnet or with a U, 83 quadrupole couplings lay typically 10% from the measured ones, but small ones can be far off, and in four salts with nearly degenerate d orbitals Fe's Mössbauer splittings were mostly 1.6 to 3 times too large."}, "notes": ["The gradients are for atoms at rest. Vzz is the tensor's principal value of largest size. A coupling is the size of eQVzz/h, for the isotope's tabulated quadrupole moment Q (Stone, IAEA, INDC(NDS)-0833, 2021, and for Bi arXiv:2503.19488). The gradients are calculated with harder PAW data than usual, which can change the gradients at elements other than Bi by about a tenth.", "Spin–orbit coupling is left out, which can move the gradients at and beside Bi. In our tests it moved some heavy elements' by next to nothing, and Bi's in Bi₂Se₃ by over half.", "The gradients are those of the magnetic state, whose order, uneven filling of the orbitals or slight distortion can give a site a gradient or an asymmetry that the structure's symmetry forbids. Where it makes a site's atoms differ, the largest is given. An NQR line leaves out the hyperfine field of that order, which would split it.", "The remaining notes are on the crystal's structure and ground state.", "r²SCAN can give a metal moments that are too large, or that the real one lacks, and can choose the wrong order."], "caution": "Some of these results are doubtful; see the notes after them.", "structure": {"cell": {"a": 8.504}, "sites": [["Ti", "16c", 0.0843, 0.0843, 0.0843], ["Bi", "12a", 0.375, 0, 0.25]], "relaxed_in": "r²SCAN", "starting_structure": "a calculated one from the Open Quantum Materials Database"}, "values": {"sites": {"Ti": {"Vzz_1e21_V_per_m2": 0.2, "asymmetry": 0.0, "isotope": "49Ti", "quadrupole_coupling_size_MHz": 1.17, "highest_NQR_line_MHz": 0.25}, "Bi": {"Vzz_1e21_V_per_m2": 5.09, "asymmetry": 0.0, "Vzz_axis": "along ⟨100⟩", "isotope": "209Bi", "quadrupole_coupling_size_MHz": 52.0, "highest_NQR_line_MHz": 8.66}}}, "ground_state": {"method": "r²SCAN", "program": "dft", "energy_above_hull_meV_per_atom": 74, "magnetic_order": "antiferromagnetic"}, "notes_on_the_results": {"notes": ["Among the atoms of Bi, Vzz lies along 3 different directions.", "By Löwdin's projections, Bi's p orbital along the axis of Vzz holds 1.29 electrons, and the two across it 1.33 each on average. These counts move charge from anions to cations, so they compare only between sites with like neighbours, and to about 0.03 electron. In our tests an imbalance of under 0.2 electron followed the gradient poorly.", "At Ti, a coarser mesh of k-points may change the gradient by up to a quarter, or by 0.04 × 10²¹ V/m² where it is small."]}, "run_times": {"this_property": ["r²SCAN single point with electric field gradients, 2 runs (14 atoms, spin-polarised, 800 eV cutoff): 1.7 min (7×7×7 k-mesh) and 2.8 min (9×9×9 k-mesh) on 16 vCPUs (AMD EPYC).", "r²SCAN single point (14 atoms, 7×7×7 k-mesh, spin-polarised): 42 s on 16 vCPUs (AMD EPYC).", "Together these used 83 vCPU-minutes."]}}